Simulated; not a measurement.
{"formula": "Ca3MnTa3N8", "space_group": "R-3m", "property": "band gap", "method": {"name": "HSE06, without phonons or spin–orbit coupling", "program": "dft", "known_error": "In our tests HSE06 left no gap in two magnets that are measured to have one of about 1 eV or more."}, "notes": ["The calculation keeps the crystal's symmetry, so it could miss a gap that needs orbitals or charges to order, or atoms to pair.", "The remaining notes are on the crystal's structure and ground state.", "r²SCAN can give a metal moments that are too large, or that the real one lacks, and can choose the wrong order."], "caution": "The crystal's structure or ground state is in some doubt; see the notes after the results.", "structure": {"cell": {"a": 6.199, "c": 16.685}, "sites": [["Ca", "9d", 0.5, 0, 0.5], ["Mn", "3a", 0, 0, 0], ["Ta", "9e", 0.5, 0, 0], ["N", "6c", 0, 0, 0.2623], ["N", "18h", 0.1642, 0.8358, 0.0655]], "relaxed_in": "r²SCAN", "starting_structure": "a calculated one from the Alexandria database"}, "values": {"band_gap_eV": 0.0}, "ground_state": {"method": "r²SCAN", "program": "dft", "energy_above_hull_meV_per_atom": 61, "band_gap_eV": 0.0, "band_gap_with_spin_orbit_eV": 0.0, "magnetic_order": "antiferromagnetic", "kind_of_order_is_decided_in_this_method": false}, "notes_on_the_results": {"notes": ["The remaining notes are on the crystal's structure and ground state.", "The magnetic order is undecided, since the lowest states are too close to rank with confidence.", "The ground state's Fermi level lies about 0.9 eV above a gap of about 0.5 eV, with 2 electrons between them for every 30 atoms.", "Without a U, r²SCAN may turn an insulating nitride with moments into a metal: in our tests HSE06 opened a gap of over 0.3 eV in 12 of 40 such metals."]}, "run_times": {"this_property": ["HSE06 single point with band energies, 2 runs (30 atoms, 49 k-points, bands at 6 k-points, spin-polarised): 71 to 84 s each on 32 vCPUs (AMD EPYC).", "PBEsol+U single point, 6 runs (30 atoms, 16 k-points, spin-polarised): 10 to 17 s each on 4 vCPUs, summing to 80 s.", "PBEsol+U search for the lowest filling of the orbitals (30 atoms, 16 k-points, spin-polarised, light settings): 27 s on 4 vCPUs (Intel Xeon).", "Together these used 90 vCPU-minutes."]}}